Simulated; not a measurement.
{"formula": "RbPaH2Cl8", "space_group": "P-1", "property": "refractive index and optical absorption", "method": {"name": "r²SCAN+rVV10 by independent particles, moved to HSE06's gap, without excitons, local fields, phonons or spin–orbit coupling", "program": "dft", "known_error": "In our tests on 54 crystals with direct gaps over 1.2 eV, it missed the refractive index measured below the gap by 3% on average, while Abbe numbers were about a quarter too high, and absorption near the edge was often only half the measured."}, "notes": ["If p, d or f levels of Pa form a band edge, spin–orbit coupling mixes them, which can brighten a weak or forbidden transition, though not one that parity forbids, and can shrink the spread between polarisations. r²SCAN+rVV10 misplaces the f levels of Pa, so the transitions from or to them are unreliable.", "The onsets share the error of HSE06's gap. In our three tests on gaps that end in an empty f level, HSE06 without spin–orbit coupling lay 0 to 1.1 eV above the measured optical gap.", "Coordinates of k are in the reciprocal axes of the conventional cell.", "The remaining notes are on the crystal's structure and ground state.", "Few compounds of Pa have been made, so a missing competing phase is likelier than usual.", "Where empty 5f levels set the gap, that in r²SCAN+rVV10 can be far narrower than a hybrid functional's, and we haven't tested it against measurement.", "With spin–orbit coupling a gap in r²SCAN+rVV10 is usually too narrow, so it needn't be nearer the real one than the gap without."], "caution": "Some of these results are doubtful; see the notes after them.", "values": {"refractive_index_at_long_wavelengths": 1.75, "electronic_permittivity": 3.05, "refractive_index_at_589_nm": 1.78, "refractive_index_at_589_nm_by_polarisation": {"at 16° from b": 1.75, "at 36° from c": 1.78, "at 35° from a": 1.82}, "birefringence_at_long_wavelengths": 0.064, "birefringence_at_589_nm": 0.067, "abbe_number": 29, "onset_of_direct_absorption_at_1_per_μm_eV": 4.56, "onset_above_band_gap_eV": 0.28, "onset_of_direct_absorption_at_10_per_μm_eV": 4.65, "direct_absorption_at_589_nm_per_μm": 0, "efficiency_of_an_ideal_solar_cell_0.5_μm_thick_by_direct_absorption_percent": 0.0}, "structure": {"cell": {"a": 6.256, "b": 6.454, "c": 7.989, "alpha": 84.73, "beta": 78.42, "gamma": 80.05}, "sites": [["Rb", "1a", 0, 0, 0], ["Pa", "1f", 0.5, 0, 0.5], ["H", "2i", 0.3632, 0.4237, 0.1871], ["Cl", "2i", 0.2058, 0.4541, 0.0989], ["Cl", "2i", 0.1196, 0.2174, 0.5636], ["Cl", "2i", 0.43, 0.891, 0.218], ["Cl", "2i", 0.3472, 0.6838, 0.6725]], "relaxed_in": "r²SCAN+rVV10", "starting_structure": "a calculated one from the Alexandria database"}, "ground_state": {"method": "r²SCAN+rVV10", "program": "dft", "energy_above_hull_meV_per_atom": 9, "magnetic_order": "none"}, "notes_on_the_results": {"notes": ["Every transition is moved up by 1.36 eV, which makes the least direct gap 4.30 eV, as in HSE06. That is also its band gap, to within 0.02 eV.", "The transition across r²SCAN+rVV10's least direct gap, at the zone-boundary point k = (0.5, 0, 0.5), is forbidden or nearly so: its Kane energy 2|p|²/m is under 0.01 eV. The first transition at that point whose mean Kane energy is 1 eV or more lies 2.93 eV higher.", "Some polarisation reaches 1 per μm at 4.41 eV, and at 4.61 eV all of them do, a spread of 0.20 eV. The first polarisation lies at 15° from a and the last at 31° from b, 65° apart. In between, the strongest absorption falls back to 1.1 per μm, at 4.54 eV.", "Up to 11 eV, the mean ε₂, smoothed by 0.1 eV, has 5 peaks, of which the lowest in energy and the most prominent are 2.5 at 4.8 eV, 2.0 at 5.3 eV, 3.3 at 7.5 eV and 3.2 at 8.0 eV.", "Spin–orbit coupling, which is left out, narrows the least direct gap by 0.18 eV, and may move the onsets by as much.", "The remaining notes are on the crystal's structure and ground state.", "The crystal's relaxation moved far from the starting structure.", "The crystal's strongest bonds, judged by their lengths, formed layers before its relaxation, and now form a three-dimensional network."]}, "run_times": {"this_property": ["HSE06 single point with band energies (12 atoms, 36 k-points, bands at 4 k-points): 3.5 min on 16 vCPUs (Intel Xeon).", "r²SCAN+rVV10 single point with independent-particle optics (12 atoms, 60 k-points, 109 bands, k·p interpolation between the k-points): 27 s on 16 vCPUs (Intel Xeon).", "r²SCAN+rVV10 single point with independent-particle optics (12 atoms, 60 k-points, 1 k-point for the optics, 37 empty bands): 28 s on 16 vCPUs (Intel Xeon).", "Together these used 71 vCPU-minutes."]}}